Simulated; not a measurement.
{"formula": "YBi4S7", "space_group": "Cm", "property": "plasma frequency and Fermi velocity", "method": {"name": "r²SCAN+rVV10", "program": "The DFT code and BoltzTraP2 26.3.1", "known_error": "In our tests on 28 metals, its plasma frequencies missed the measured ones by 13% in the median and were mostly too high, most of all in the magnets Fe and FeSn, at 1.7 and 2.6 times the measured."}, "notes": ["BoltzTraP2 interpolated the bands from 1557 irreducible k-points. The sums over the Fermi surface are at 300 K, without spin–orbit coupling. The plasma frequency is Drude's, unscreened. All electrons are taken to have one mean free path λ, which isn't calculated. Correlations that make electrons heavier are left out."], "values": {"plasma_frequency_eV": 2.79, "rms_fermi_velocity_1e5_m_per_s": 5.93, "resistivity_times_mean_free_path_1e-16_ohm_m2": 38.4, "lowest_plasma_frequency_eV": 0.55, "highest_plasma_frequency_eV": 3.63, "resistivity_times_mean_free_path_along_best_axis_1e-16_ohm_m2": 23.0, "resistivity_times_mean_free_path_along_worst_axis_1e-16_ohm_m2": 832}, "structure": {"cell": {"a": 13.609, "b": 3.987, "c": 11.879, "beta": 107.48}, "sites": [["Y", "2a", 0, 0, 0], ["Bi", "2a", 0.1108, 0, 0.4334], ["Bi", "2a", 0.2416, 0, 0.8702], ["Bi", "2a", 0.4253, 0, 0.6021], ["Bi", "2a", 0.7957, 0, 0.2567], ["S", "2a", 0.0691, 0, 0.647], ["S", "2a", 0.1513, 0, 0.217], ["S", "2a", 0.3948, 0, 0.0752], ["S", "2a", 0.4487, 0, 0.3851], ["S", "2a", 0.613, 0, 0.9399], ["S", "2a", 0.7723, 0, 0.4734], ["S", "2a", 0.844, 0, 0.7917]], "relaxed_in": "r²SCAN+rVV10", "starting_structure": "a calculated one from the Alexandria database"}, "ground_state": {"method": "r²SCAN+rVV10", "program": "dft", "energy_above_hull_meV_per_atom": 75, "magnetic_order": "none"}, "notes_on_the_results": {"notes": ["The plasma frequency is 3.63 eV along a, 3.16 along b and 0.55 normal to the ab plane, with a root mean square of 2.79. On their own k-mesh, these sums have 0.22 states per eV and atom at the Fermi level.", "The resistivity times λ is 23.0 × 10⁻¹⁶ Ω m² along a, 29.8 along b and 832 normal to the ab plane, with a harmonic mean of 38.4.", "The remaining notes are on the crystal's structure and ground state.", "The ground state's Fermi level lies about 0.6 eV above a gap of about 1.2 eV, with 1 electron between them for every 12 atoms."]}, "run_times": {"this_property": ["r²SCAN+rVV10 single point with band energies, 7 runs (12 atoms, 160 k-points): from 16 s (bands at 64 k-points) to 2.1 min (bands at 1,557 k-points) on 16 vCPUs (AMD EPYC), summing to 5.2 min.", "BoltzTraP2, band interpolation and Boltzmann transport, 4 runs (12 atoms, 3 bands): from 2 s (208 irreducible k-points) to 10 s (1,557 irreducible k-points) on 4 vCPUs (Intel Xeon), summing to 18 s.", "Together these used 84 vCPU-minutes."]}}